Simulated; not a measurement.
{"material": "amorphous SiO₂/largely crystalline HfO₂ with an oxide layer of 50% Gd and 50% P", "family": "dipole layers between amorphous silica and largely crystalline hafnia", "design": {"dopant": "P", "codopant": "Gd", "share": 50}, "added_cations_1e14_per_cm2": {"Gd": 3.63, "P": 3.63}, "method": "Learned potentials made this structure. NEP89 quenched the two films, and PET-MAD relaxed them, and then, with every mass set to 25 u, melted the middle of the stack at 5000 K, held it at 3200 K for 4.5 ps, cooled it to 1400 K in 9 ps and then to 100 K, and relaxed it. r²SCAN in VASP at 420 eV (PAW, Γ point, dipole correction) then relaxed it for up to 12 steps, towards 0.12 eV/Å. Atoms tagged 0 stayed where the potentials put them, and those tagged 2 moved as one body. A threshold shift is the vacuum step of a blank, which is the same stack with a layer of HfO₂, less this stack's. The learned potential is poor for open 4f shells, so it melted Y in place of Gd, and only the DFT relaxation tells the two apart. There Gd is trivalent, with its 4f electrons held in the core, so their levels are left out of the gap. In trials with P alone, no chain of bonds joined the silica to the hafnia in 3 of 16 cells. The shift of such a cell is that of two separate faces with the oxide between them, and not of a bonded gate stack. Our DFT code has no PAW file of Eu, Gd or Yb with 4f in the core, so VASP calculated these cells. The undoped ones are our DFT code's.", "check_against_measurements": "This method missed its check: for six elements, differences between mean shifts were 0.32 V off, where 0.25 was allowed and predicting no change gives 0.44. That supports a large change's direction, and not its size. The other quantities are unchecked. Measured with Gd alone, in other stacks: about −0.35 V from a cap of unknown dose, though +0.11 V without the gate's silicon overlayer (Caraveo-Frescas et al., Applied Physics Letters, 2012). No measured shift was compared for P.", "limits": "There is no silicon channel, gate metal or fixed charge, and the layer was put at the interface by hand. The potentials have no explicit long-range electrostatics. PET-MAD's energies favour large dipoles more than r²SCAN's do, so it probably exaggerates differences between layers. The slab's free faces can set its gap. The melt's height is fixed by an assumed volume for each oxide, which the added thickness mostly repeats.", "note": "This is one small glass. Its step scatters from glass to glass by 0.6 to 1.2 V, depending on the layer, so only the mean of many is a prediction. A state's shares are of its weight inside VASP's PAW spheres, and another division would give other shares.", "zero_of_the_shifts": "The blank only adds HfO₂ to HfO₂, which should shift nothing, yet its vacuum step lies 0.26 ± 0.05 V from that of the stack with no layer, for an unknown cause. So the zero of these shifts is unsure by about that much, and those from the blank were mostly more negative than the measured ones.", "threshold_shift_of_all_cells_V": {"mean": -0.364, "standard_error": 0.089, "cells": 127, "mean_from_the_stack_with_no_layer": -0.092}, "r2SCAN": {"vacuum_step_hafnia_less_silica_eV": -2.481, "slab_gap_eV": 3.244, "highest_filled_state_shares": {"O": 0.98, "Si": 0.0, "Hf": 0.01, "P": 0.01, "Gd": 0.01}, "lowest_empty_state_shares": {"O": 0.14, "Si": 0.0, "Hf": 0.86, "P": 0.0, "Gd": 0.0}, "threshold_shift_V": 0.862, "largest_force_left_eV_per_angstrom": 0.11, "dopants": {"Gd": {"effective_coordination_number": 4.88, "oxygen_bond_angstrom": 2.261, "share_of_its_oxygens_on_Si": 0.24, "share_of_its_oxygens_on_Hf": 0.53}, "P": {"effective_coordination_number": 3.93, "oxygen_bond_angstrom": 1.536, "share_of_its_oxygens_on_Si": 0.12, "share_of_its_oxygens_on_Hf": 0.56}}, "Si_O_Si_bridges": 45, "oxygens_on_one_Si": 6, "O_O_bonds": 0}, "structure_from_the_learned_potentials": {"cell_angstrom": [10.5, 10.5, 30.0], "elements": "O O O O O O Si Si O Si Si O Si Si O O O Si O O O O O Si O Si O O O O O O Si O O Si Si Si O Si O O O O Si O O O Si O O Si Si Si O Si O O O Si O Si O O O Si O O O Si O O O Hf O Hf O O Hf O O O O O Hf Hf O O O O O O Hf O Hf O O O O Hf O O O O O O Hf Hf Hf Hf O O Hf O O O Hf Hf O O O Hf O O O Hf Hf Hf O Hf O O O Hf Hf O O Hf O O O O O Hf O O O O O P O Gd Gd Gd P P O O O Gd O O O O P O O O", "tags": "010010110101110000001111100001100101110110010101000011100010001111111111211221122212122212112112111122211112121122222122212122222121121112112111111111111111111111111111", "positions_angstrom": [[6.141, 8.973, 7.563], [9.218, 1.31, 13.798], [9.391, 1.949, 9.323], [10.166, 5.298, 6.517], [0.678, 7.581, 10.108], [6.963, 2.756, 8.676], [8.34, 3.194, 9.424], [10.159, 1.186, 12.485], [1.742, 6.793, 5.745], [4.286, 9.003, 10.88], [8.683, 5.002, 7.123], [9.163, 0.48, 11.397], [6.636, 3.42, 11.904], [2.494, 10.366, 13.17], [5.403, 3.307, 6.718], [3.148, 7.397, 7.922], [1.824, 9.548, 8.246], [3.17, 6.574, 6.517], [3.683, 3.306, 8.696], [4.172, 9.455, 9.313], [5.191, 8.553, 14.171], [3.489, 3.869, 17.306], [9.049, 6.302, 11.356], [3.923, 3.491, 10.346], [4.219, 7.411, 10.612], [0.199, 6.823, 6.268], [8.494, 9.266, 6.839], [4.538, 7.1, 5.789], [6.724, 8.22, 5.268], [5.296, 2.917, 11.063], [2.176, 3.719, 13.442], [7.877, 6.436, 6.902], [0.592, 8.653, 8.833], [2.534, 2.992, 10.988], [10.077, 9.801, 9.317], [9.058, 0.425, 9.781], [0.176, 6.632, 11.389], [6.304, 8.93, 13.08], [7.638, 0.006, 9.078], [7.477, 6.334, 11.782], [7.291, 10.368, 17.157], [3.407, 5.007, 6.769], [8.854, 4.558, 8.697], [0.932, 5.144, 11.433], [5.357, 8.448, 6.206], [6.696, 4.983, 12.38], [4.016, 9.436, 6.548], [2.356, 9.456, 14.558], [8.147, 7.855, 6.057], [7.968, 3.675, 6.438], [6.979, 1.038, 6.73], [7.304, 10.127, 7.551], [2.894, 2.605, 14.389], [5.063, 6.132, 10.06], [7.264, 7.64, 12.743], [4.506, 4.257, 7.685], [0.11, 7.644, 7.67], [5.345, 5.358, 8.598], [5.662, 9.401, 11.636], [3.329, 9.028, 7.997], [9.567, 7.525, 5.289], [6.842, 2.643, 7.066], [7.954, 3.33, 10.964], [0.202, 2.63, 12.026], [3.303, 1.27, 13.494], [7.604, 1.24, 13.952], [4.08, 5.048, 10.748], [7.156, 10.215, 13.657], [6.601, 6.505, 10.414], [1.43, 3.697, 11.97], [0.916, 0.218, 12.855], [1.999, 2.069, 15.585], [10.276, 3.525, 24.73], [3.068, 9.468, 19.203], [10.308, 5.29, 20.997], [10.274, 10.215, 23.205], [5.025, 9.097, 22.917], [6.716, 5.063, 21.103], [5.031, 6.574, 20.673], [5.024, 6.375, 22.718], [5.025, 3.845, 22.908], [6.773, 3.526, 24.728], [1.824, 3.138, 19.979], [8.524, 9.1, 22.912], [5.205, 1.015, 20.646], [6.775, 4.964, 23.198], [10.277, 6.331, 24.67], [10.272, 1.082, 24.682], [3.187, 9.418, 17.231], [1.524, 9.095, 22.913], [8.14, 7.456, 18.182], [3.309, 5.258, 21.055], [1.524, 7.623, 24.302], [3.22, 0.277, 20.962], [3.285, 4.159, 19.306], [8.526, 3.85, 22.916], [8.634, 9.878, 19.215], [9.886, 7.668, 20.468], [10.496, 6.517, 18.045], [6.785, 9.022, 18.725], [5.032, 1.124, 22.721], [8.525, 6.378, 22.715], [3.272, 8.771, 24.732], [4.675, 2.691, 19.614], [5.73, 7.811, 17.444], [3.526, 7.84, 20.406], [6.513, 3.687, 19.354], [1.525, 2.376, 24.306], [8.471, 6.259, 20.516], [5.024, 7.624, 24.305], [1.926, 6.771, 16.329], [1.691, 0.501, 18.796], [10.277, 4.962, 23.199], [3.275, 6.329, 24.674], [1.529, 6.372, 22.716], [10.273, 8.773, 24.729], [3.275, 10.21, 23.204], [9.954, 8.5, 18.428], [6.774, 6.332, 24.673], [6.775, 8.774, 24.73], [8.526, 1.13, 22.721], [1.237, 1.363, 20.528], [1.527, 3.843, 22.912], [5.082, 10.132, 19.162], [3.276, 3.523, 24.729], [3.276, 4.961, 23.199], [8.524, 7.628, 24.3], [5.026, 2.378, 24.303], [3.277, 1.081, 24.673], [8.571, 0.874, 20.595], [1.521, 1.123, 22.724], [6.722, 7.616, 20.321], [0.04, 9.156, 16.645], [6.775, 10.216, 23.206], [6.816, 6.054, 17.181], [10.32, 0.012, 21.173], [5.193, 5.343, 19.055], [8.525, 2.377, 24.307], [6.784, 10.303, 21.096], [6.958, 2.266, 20.663], [6.779, 1.083, 24.681], [9.886, 2.177, 19.828], [1.334, 8.408, 19.308], [1.266, 6.747, 20.548], [6.788, 2.331, 13.096], [8.529, 4.736, 16.558], [0.548, 7.428, 12.723], [2.173, 5.876, 18.74], [7.528, 2.222, 18.064], [4.581, 4.234, 16.316], [8.788, 4.533, 14.006], [9.696, 3.47, 17.962], [1.529, 0.268, 16.558], [4.101, 7.971, 15.851], [1.258, 5.913, 17.413], [8.646, 5.442, 15.145], [4.286, 3.389, 15.035], [0.932, 4.482, 17.059], [5.964, 3.984, 17.003], [0.559, 7.965, 14.711], [9.458, 1.398, 16.898], [7.341, 1.683, 15.538], [3.108, 9.594, 11.869], [4.684, 5.742, 16.036], [7.925, 1.23, 16.909], [7.29, 6.288, 15.299], [8.104, 4.887, 18.975], [9.738, 6.495, 15.303]]}, "structure_after_r2SCAN": {"cell_angstrom": [10.5, 10.5, 30.0], "elements": "O O O O O O Si Si O Si Si O Si Si O O O Si O O O O O Si O Si O O O O O O Si O O Si Si Si O Si O O O O Si O O O Si O O Si Si Si O Si O O O Si O Si O O O Si O O O Si O O O Hf O Hf O O Hf O O O O O Hf Hf O O O O O O Hf O Hf O O O O Hf O O O O O O Hf Hf Hf Hf O O Hf O O O Hf Hf O O O Hf O O O Hf Hf Hf O Hf O O O Hf Hf O O Hf O O O O O Hf O O O O O P O Gd Gd Gd P P O O O Gd O O O O P O O O", "tags": "010010110101110000001111100001100101110110010101000011100010001111111111211221122212122212112112111122211112121122222122212122222121121112112111111111111111111111111111", "positions_angstrom": [[6.141, 8.973, 7.563], [9.178, 1.245, 13.792], [9.391, 1.949, 9.323], [10.166, 5.298, 6.517], [0.678, 7.546, 10.07], [6.963, 2.756, 8.676], [8.342, 3.192, 9.417], [10.103, 1.13, 12.464], [1.742, 6.793, 5.745], [4.25, 8.959, 10.854], [8.683, 5.002, 7.123], [9.093, 0.452, 11.384], [6.632, 3.41, 11.882], [2.398, 10.245, 13.098], [5.403, 3.307, 6.718], [3.148, 7.397, 7.922], [1.824, 9.548, 8.246], [3.17, 6.574, 6.517], [3.683, 3.306, 8.696], [4.172, 9.455, 9.313], [5.171, 8.464, 14.093], [3.364, 3.741, 17.096], [9.036, 6.262, 11.301], [3.922, 3.46, 10.336], [4.167, 7.374, 10.584], [0.199, 6.823, 6.268], [8.494, 9.266, 6.839], [4.538, 7.1, 5.789], [6.724, 8.22, 5.268], [5.298, 2.898, 11.043], [2.122, 3.647, 13.389], [7.877, 6.436, 6.902], [0.592, 8.653, 8.833], [2.531, 2.938, 10.956], [10.077, 9.801, 9.317], [9.05, 0.421, 9.768], [0.166, 6.555, 11.295], [6.287, 8.886, 13.024], [7.638, 0.006, 9.078], [7.467, 6.323, 11.732], [7.107, 10.183, 17.014], [3.407, 5.007, 6.769], [8.854, 4.558, 8.697], [0.889, 5.055, 11.342], [5.357, 8.448, 6.206], [6.675, 4.984, 12.346], [4.016, 9.436, 6.548], [2.261, 9.322, 14.473], [8.147, 7.855, 6.057], [7.968, 3.675, 6.438], [6.979, 1.038, 6.73], [7.304, 10.127, 7.551], [2.802, 2.468, 14.286], [5.037, 6.113, 10.052], [7.301, 7.635, 12.701], [4.506, 4.257, 7.685], [0.11, 7.644, 7.67], [5.345, 5.358, 8.598], [5.624, 9.358, 11.602], [3.329, 9.028, 7.997], [9.567, 7.525, 5.289], [6.842, 2.643, 7.066], [7.957, 3.332, 10.957], [0.188, 2.545, 11.988], [3.214, 1.146, 13.392], [7.556, 1.197, 13.898], [4.075, 5.016, 10.753], [7.111, 10.176, 13.604], [6.567, 6.528, 10.397], [1.398, 3.625, 11.906], [0.822, 0.109, 12.814], [1.898, 1.928, 15.475], [10.012, 3.288, 24.504], [2.814, 9.239, 19.066], [10.044, 5.042, 20.759], [10.011, 9.979, 22.979], [4.761, 8.86, 22.691], [6.476, 4.839, 20.904], [4.772, 6.318, 20.463], [4.76, 6.138, 22.492], [4.762, 3.609, 22.682], [6.509, 3.289, 24.501], [1.494, 2.885, 19.51], [8.261, 8.864, 22.686], [4.953, 0.793, 20.435], [6.511, 4.727, 22.972], [10.013, 6.095, 24.444], [10.009, 0.845, 24.456], [2.964, 9.212, 17.119], [1.26, 8.859, 22.687], [7.971, 7.211, 18.121], [3.048, 4.971, 20.851], [1.26, 7.386, 24.076], [2.975, 0.06, 20.777], [3.052, 3.917, 19.073], [8.262, 3.614, 22.69], [8.398, 9.643, 19.058], [9.652, 7.43, 20.324], [10.328, 6.302, 17.901], [6.558, 8.808, 18.559], [4.769, 0.888, 22.495], [8.261, 6.141, 22.489], [3.008, 8.535, 24.506], [4.426, 2.466, 19.419], [5.62, 7.587, 17.251], [3.323, 7.609, 20.21], [6.279, 3.463, 19.181], [1.261, 2.14, 24.08], [8.181, 6.094, 20.278], [4.76, 7.388, 24.078], [1.783, 6.606, 16.205], [1.385, 0.226, 18.678], [10.013, 4.725, 22.972], [3.012, 6.092, 24.448], [1.265, 6.136, 22.49], [10.009, 8.536, 24.503], [3.011, 9.973, 22.978], [9.755, 8.298, 18.312], [6.51, 6.095, 24.447], [6.511, 8.537, 24.504], [8.262, 0.893, 22.495], [0.958, 1.17, 20.351], [1.263, 3.606, 22.686], [4.849, 9.891, 18.986], [3.012, 3.286, 24.503], [3.012, 4.725, 22.973], [8.26, 7.391, 24.074], [4.762, 2.141, 24.077], [3.014, 0.844, 24.447], [8.298, 0.66, 20.402], [1.257, 0.886, 22.498], [6.447, 7.386, 20.144], [-0.207, 8.97, 16.545], [6.511, 9.979, 22.98], [6.729, 5.828, 16.988], [10.062, -0.208, 20.962], [4.939, 5.087, 18.886], [8.261, 2.141, 24.081], [6.532, 10.074, 20.894], [6.674, 2.036, 20.504], [6.515, 0.846, 24.455], [9.623, 2.007, 19.805], [1.107, 8.162, 19.184], [0.994, 6.472, 20.348], [6.756, 2.296, 13.054], [8.436, 4.475, 16.426], [0.575, 7.324, 12.631], [1.999, 5.675, 18.572], [7.353, 1.976, 18.016], [4.497, 4.056, 16.144], [8.703, 4.203, 13.89], [9.623, 3.316, 17.942], [1.305, 0.12, 16.424], [3.949, 7.814, 15.671], [1.099, 5.723, 17.245], [8.609, 5.136, 15.008], [4.238, 3.182, 14.893], [0.805, 4.303, 16.863], [5.848, 3.781, 16.875], [0.395, 7.811, 14.618], [9.312, 1.193, 16.873], [7.242, 1.576, 15.487], [3.033, 9.497, 11.811], [4.645, 5.547, 15.833], [7.776, 1.04, 16.835], [7.292, 6.052, 15.143], [7.847, 4.686, 18.786], [9.745, 6.136, 15.128]]}, "run_times": ["melt and quench of 2 cells with the learned potential PET-MAD, 64 runs (168 atoms): 2,026 to 5,715 s each on 4 vCPUs (AMD EPYC, Intel Xeon).", "r²SCAN relaxation in VASP, 127 runs (168 atoms): 1,042 to 12,945 s each on 16 vCPUs (AMD EPYC, Intel Xeon).", "HSE06 single point in VASP, 4 runs (168 atoms): 2,112 to 3,821 s each on 16 vCPUs (AMD EPYC)."]}